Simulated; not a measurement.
{"formula": "C12H14Cl6N2Pu", "space_group": "P-1", "property": "magnetic ground state among collinear orders", "method": {"name": "r²SCAN+rVV10", "program": "dft", "known_error": "On compounds of Ce, Yb and the actinides in our tests, it told rightly whether a magnet has a net moment or is an antiferromagnet in 29 of 41, and gave moments to 30 of 43 that have no magnetic order."}, "notes": ["The moments are spins alone, and a site's is that within a sphere whose radius is about 0.4 of its atom's shortest bond.", "The values with spin–orbit coupling rest on a further run, with no atom moved and the spins started along c. All the others leave it out. A small change in an actinide's spin doesn't show that the coupling matters little.", "A partly filled 5f shell has several states in r²SCAN, and a calculation can end in one that is up to 0.1 eV per atom above the lowest, with another gap and another ranking of the magnetic orders.", "The moments on plutonium are the spins alone, without the orbital moment, which opposes the spin and is usually as large or larger. The real moments on plutonium, and their order, may be quite different, or they may vanish.", "r²SCAN puts the filled 5f levels of plutonium too high and the empty ones too low, so the real gap may be much wider than r²SCAN's.", "With spin–orbit coupling a gap in r²SCAN+rVV10 is usually too narrow, so it needn't be nearer the real one than the gap without."], "caution": "Some of these results are doubtful; see the notes after them.", "values": {"magnetic_order": "ferromagnetic", "kind_of_order_is_decided_in_this_method": false, "net_moment_μB_per_formula_unit": 4.0, "magnetisation_T": 0.1, "site_moments_μB": {"Pu": 3.84}, "with_spin_orbit": {"sizes_of_spin_moments_μB": {"Pu": 3.66}, "net_spin_moment_μB_per_formula_unit": 3.86}, "without_it_on_the_same_k_points": {"sizes_of_spin_moments_μB": {"Pu": 3.84}, "net_spin_moment_μB_per_formula_unit": 4.0}, "list_of_orders": [{"order": "spins opposed in half of the Pu–Pu pairs at 6.95 Å, none at 8.00 Å and all at 8.68 Å", "energy_meV_per_magnetic_atom": -0.4}, {"order": "spins opposed in half of the Pu–Pu pairs at 6.95 Å, none at 8.00 Å and none at 8.68 Å", "energy_meV_per_magnetic_atom": -0.1}, {"order": "spins opposed in all of the Pu–Pu pairs at 6.95 Å, none at 8.00 Å and none at 8.68 Å", "energy_meV_per_magnetic_atom": -0.1}, {"order": "parallel spins", "energy_meV_per_magnetic_atom": 0}]}, "structure": {"cell": {"a": 8.005, "b": 9.026, "c": 13.029, "alpha": 75.3, "beta": 88.85, "gamma": 81.38}, "sites": [["N", "2i", 0.1129, 0.2382, 0.0172], ["N", "2i", 0.2084, 0.2604, 0.5244], ["H", "2i", 0.0384, 0.4285, 0.7092], ["H", "2i", 0.0822, 0.6297, 0.925], ["H", "2i", 0.1026, 0.1372, 0.4361], ["H", "2i", 0.1064, 0.0512, 0.8286], ["H", "2i", 0.174, 0.8422, 0.4695], ["H", "2i", 0.1955, 0.2555, 0.0707], ["H", "2i", 0.1945, 0.9454, 0.2189], ["H", "2i", 0.293, 0.6612, 0.0545], ["H", "2i", 0.2764, 0.5916, 0.2888], ["H", "2i", 0.3068, 0.3922, 0.6101], ["H", "2i", 0.3026, 0.1042, 0.9575], ["H", "2i", 0.3211, 0.2492, 0.4864], ["H", "2i", 0.3509, 0.7205, 0.3532], ["H", "2i", 0.358, 0.8315, 0.1675], ["Pu", "2i", 0.4617, 0.7477, 0.7466], ["C", "2i", 0.0477, 0.3603, 0.6512], ["C", "2i", 0.0491, 0.6955, 0.9831], ["C", "2i", 0.0596, 0.1248, 0.8801], ["C", "2i", 0.0702, 0.7904, 0.4487], ["C", "2i", 0.0799, 0.1963, 0.4987], ["C", "2i", 0.0883, 0.7099, 0.3696], ["C", "2i", 0.1103, 0.8085, 0.1238], ["C", "2i", 0.1629, 0.7157, 0.0543], ["C", "2i", 0.1699, 0.1511, 0.9508], ["C", "2i", 0.1964, 0.3424, 0.5977], ["C", "2i", 0.2319, 0.8329, 0.2013], ["C", "2i", 0.2464, 0.7039, 0.307], ["Cl", "2i", 0.1463, 0.8625, 0.7101], ["Cl", "2i", 0.2141, 0.3548, 0.2182], ["Cl", "2i", 0.3739, 0.4882, 0.856], ["Cl", "2i", 0.4365, 0.007, 0.3705], ["Cl", "2i", 0.455, 0.6365, 0.5802], ["Cl", "2i", 0.4797, 0.8661, 0.9073]], "relaxed_in": "r²SCAN+rVV10", "starting_structure": "a measured one from the Crystallography Open Database"}, "ground_state": {"method": "r²SCAN+rVV10", "program": "dft", "energy_above_hull_meV_per_atom": 133}, "notes_on_the_results": {"notes": ["By their coarse meshes of k-points, the list's energies can be several meV off.", "The lowest orders that were compared lie within 1 meV per magnetic atom of each other, so in this method the crystal would order only below about 10 K, if at all, unless other pairs of spins couple more strongly.", "The magnetic order is undecided, since the lowest states are too close to rank with confidence. One of them has opposed spins and no net moment, and the values are for another.", "This is the lowest state found from 16 collinear starts. The list's distances and energies, per Pu, are from rougher runs with fewer k-points, on the structure relaxed from parallel spins. With the full k-points, and relaxed only where that promised a gain, the best other state lies within 0.1 meV per Pu of it. In the rougher runs, an opposed order at +0.3 meV per Pu has a gap in r²SCAN+rVV10 that is 0.07 eV wider than parallel spins'. The list leaves out further states, from 0.0 up."]}}